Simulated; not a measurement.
{"formula": "PtGe", "space_group": "Pnma", "property": "vacancy", "of": {"defect": "Pt vacancy", "charge": 0}, "method": {"name": "r²SCAN supercell, relaxed in a fixed cell", "program": "dft", "known_error": "In 25 pure metals the vacancy's energy was 0.3 eV from the measured one on average and up to 1.1 eV off; no alloy or metallic compound was checked, and of magnetic compounds only two oxides, whose O vacancies were 0.3 and 0.9 eV too high."}, "notes": ["It is in a supercell of 64 atoms that repeats every 11.2 Å.", "In the compound the chemical potential of Pt is at most its element's, and wherever it is lower, the vacancy costs less by as much.", "The values leave out spin–orbit coupling."], "structure": {"cell": {"a": 5.777, "b": 3.712, "c": 6.125}, "sites": [["Pt", "4c", 0.003, 0.25, 0.1935], ["Ge", "4c", 0.3131, 0.25, 0.9129]], "relaxed_in": "r²SCAN", "starting_structure": "a measured one from the Crystallography Open Database"}, "values": {"formation_energy_with_its_atom_put_in_its_element_eV": 1.18, "the_same_with_no_atom_moved_eV": 1.61, "element_as": "fcc Pt (space group Fm-3m)", "change_of_net_moment_muB": 0.0}, "ground_state": {"method": "r²SCAN", "program": "dft", "energy_above_hull_meV_per_atom": 0, "magnetic_order": "none"}, "notes_on_the_results": {"notes": ["Relaxing moves the nearest atoms: 6 Ge by 0.04 to 0.21 Å inwards; 2 Pt by 0.09 Å inwards on average.", "A learned potential (PET-OMat) gave DFT its first guess, and found no other low minimum by pushing the atoms around this vacancy."]}, "run_times": {"this_property": ["The learned potential PET-OMat, relaxations of a supercell with a vacancy (63 atoms, 1 defect position): 27 s on 16 vCPUs (AMD EPYC).", "r²SCAN relaxation in a fixed cell, 2 runs (16 k-points, 4 steps): 66 s (64 atoms) and 73 s (63 atoms) on 16 vCPUs (AMD EPYC).", "r²SCAN single point, 4 runs (63 atoms): from 41 s (16 k-points) to 4.2 min (5×5×5 k-mesh) on 16 vCPUs (AMD EPYC), summing to 7.8 min.", "r²SCAN single point, 2 runs (8 atoms): 8 s (128 k-points) and 26 s (1,000 k-points) on 4 vCPUs (AMD EPYC).", "Together these used 2.8 vCPU-hours.", "Its runs, timed or not, include those on the perfect crystal, but not any shared ones behind its element's energy."]}}